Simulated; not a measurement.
{"formula": "SrPd(SO4)2", "space_group": "R-3", "property": "band gap and magnetic moments under pressure", "method": {"name": "r²SCAN, from cells of slightly less and more volume with the shape and atoms relaxed, at 0 K", "program": "dft", "known_error": "In our tests of r²SCAN on nine mostly stiff crystals without moments, the gap's dE/d ln V was on average 1.0 eV from the measured one and its dE/dP 7 meV per GPa, though a soft crystal's error per GPa can be many times that, and those tests say nothing of a magnet's slopes."}, "notes": ["The remaining notes are on the crystal's structure and ground state.", "r²SCAN can choose the wrong magnetic order, or give one to a crystal that really has none."], "caution": "Some of these results are doubtful; see the notes after them.", "values": {"gap_slope_with_pressure_meV_per_GPa": 4.9, "gap_slope_with_log_volume_eV": -0.32, "least_direct_gap_slope_with_log_volume_eV": -0.38, "log_moment_slope_with_log_volume": 0.01, "hydrostatic_bulk_modulus_GPa": 65.6}, "structure": {"cell": {"a": 4.862, "c": 21.516}, "sites": [["Sr", "3a", 0, 0, 0], ["Pd", "3b", 0, 0, 0.5], ["S", "6c", 0, 0, 0.2504], ["O", "6c", 0, 0, 0.3193], ["O", "18f", 0.0142, 0.2971, 0.7707]], "relaxed_in": "r²SCAN", "starting_structure": "a calculated one from the Alexandria database"}, "ground_state": {"method": "r²SCAN", "program": "dft", "energy_above_hull_meV_per_atom": 39, "band_gap_eV": 1.95, "magnetic_order": "antiferromagnetic"}, "notes_on_the_results": {"notes": ["With 2% less and more volume (steps of 0.02 in ln V), and the shape and atoms relaxed, in the same magnetic order, the pressure changes by +1.39 and −1.23 GPa, which is a bulk modulus of 65.6 GPa. Each 1% of volume changes a by 0.22% and c by 0.56%.", "The r²SCAN gap changes by +6 meV when squeezed and by −7 meV when stretched, so dE/d ln V is −0.32 eV and dE/dP is 4.9 meV per GPa.", "The least direct gap changes by +6 meV when squeezed and by −9 meV when stretched, so its dE/d ln V is −0.38 eV and its dE/dP is 5.7 meV per GPa.", "The integral of the spin density's size, which is 0.17 μB per atom, changes by −0.02% when squeezed and by +0.01% when stretched, so d ln m/d ln V is 0.01.", "A slope of under 1 eV in the volume is within the method's error, so even its sign is unsure.", "The remaining notes are on the crystal's structure and ground state.", "Without a U, the gap in r²SCAN of a compound with moments on an open d shell can be several times too narrow."]}, "run_times": {"this_property": ["r²SCAN relaxation in a fixed cell, 9 runs (24 atoms, 128 k-points, spin-polarised): from 22 s (2 steps) to 50 s (3 steps) on 16 vCPUs (AMD EPYC), summing to 5.3 min.", "r²SCAN single point with band energies, 3 runs (24 atoms, 128 k-points, bands at 82 k-points, spin-polarised): 21 to 27 s each on 16 vCPUs (AMD EPYC), summing to 74 s.", "Together these used 1.7 vCPU-hours."]}}